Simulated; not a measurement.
{"material": "ScIn₃ on Ga₂AsSb(110)", "family": "metallic compounds on III–V and II–VI semiconductors", "design": {"semiconductor": "Ga2AsSb", "face": "(110)", "contact": "ScIn3"}, "name": "ScIn₃ on Ga₂AsSb(110)", "semiconductor": "Ga2AsSb", "semiconductor_face": "(110)", "contact": "ScIn3", "contact_structure": "relaxed from COD 1539387", "contact_space_group": "Pm-3m", "spin": "none, so any magnetic order is left out", "terminating_element": null, "segregated_element": null, "method": "Periodic cells of alternating semiconductor and contact, each with two interfaces and its own orientation of the contact, which takes the strain. The learned potential PET-MAD chose each cell's endings and arrangement. Our DFT code then relaxed all but the semiconductor's middle in r²SCAN (PAW, 480 eV). A barrier joins r²SCAN's Fermi level to the bulk's HSE06 band edges through the electrostatic potential in that middle, with spin–orbit coupling in the valence edge. It and the interface energy are means of the cell's two interfaces. The interface energy is against the bulk semiconductor and the strained contact, whose strain energy is the learned potential's, at the chemical potentials given, which are in the middle of any range that is left free, and against the pure element for any added atoms. That with no reservoir has each cell at the potentials that favour it least, of those that the two crystals allow with the difference between the two mixed elements held as given. A relaxation has settled once its forces are under 0.12 eV/Å and the next step promises under 0.03 eV, or once they are under 0.35 eV/Å and two steps have gained under 0.03 eV.", "check_against_measurements": {"summary": "This method failed its comparison with measurements on such contacts. Against 47 published barriers of cleanly laid contacts on III–V crystals, nearly all pure metals and two on an antimony-covered face, it was 0.30 eV off (root mean square), and 0.19 eV too low on average. The difference between two contacts on one crystal was 0.22 eV off, which is worse than the 0.17 eV of predicting none, though the difference between two semiconductors under one metal did beat that. These compounds, the ordered alloys and interface energies are unchecked. So these values are this method's, and aren't known to be a real contact's.", "properties": {}}, "notes": ["arsenic's chemical potential is against its layers as r²SCAN relaxed them, which lie much further apart than in grey arsenic", "every interface is clean and at 0 K; the search lets the outer 3 to 4 Å of each crystal mix, which for a reactive metal can take up most or all of the contact, as that may be only 11 Å thick", "the search is short and can miss the lowest arrangement, and the barriers have no image lowering or band bending", "the k-mesh is shifted to leave out the zone's centre, so states at a band's very edge aren't sampled; a negative barrier means that the Fermi level lies in the band, and its size is rough", "VASP supplied the band edges' small steps from the k-mesh to the true extrema, and the spin–orbit shift", "the two mixed elements' chemical potentials differ as the energies of formation of GaAs and GaSb do, or as nearly as the contact allows", "Ga₂AsSb is an ordered crystal, which stands for the alloy with equal parts", "a parent compound's calculated gap is 0.2 to 0.4 eV too narrow, so this crystal's is probably narrower than the real alloy's"], "caution": "Some of these results are doubtful; see the notes after them.", "electron_barrier_eV": 0.06, "hole_barrier_eV": 0.35, "hse06_band_gap_eV": 0.41, "interface_energy_J_per_m2": -0.02, "interface_energy_with_no_reservoir_J_per_m2": 0.49, "values_are": "means over the cells", "cells_without_a_result": 0, "barrier_standard_error_eV": 0.1, "barrier_standard_error_is": "from the 0.14 eV by which such a contact's cells usually scatter", "chemical_potentials_against_the_elements_eV": {"Ga": -0.2, "As": -0.63, "Sb": -0.2, "Sc": -0.81, "In": -0.27}, "cells": [{"contact_face": "(110)", "contact_strains_percent": [-7.0, -7.0], "area_angstrom2": 49.3, "formula": "As12Ga24In23Sb13Sc12", "electron_barrier_eV": 0.11, "hole_barrier_eV": 0.3, "interface_energy_J_per_m2": -0.37, "rough_electron_barriers_at_the_semiconductors_upper_and_lower_faces_from_the_field_in_its_middle_eV": [0.2, 0.03], "k_mesh": [4, 4, 1], "largest_force_eV_per_angstrom": 0.049, "relaxation_settled": true, "thickest_mixed_layer_angstrom": 1.9, "contact_atoms": 35, "contact_atoms_over_3.6_angstrom_from_the_semiconductors": 18, "structure_from_the_learned_potential": {"lattice_angstrom": [[4.176, 5.905, 0.0], [-4.176, 5.905, 0.0], [2.081, -2.636, 41.082]], "species": ["In", "In", "In", "In", "Sc", "Sc", "In", "Sb", "Sb", "Sb", "Ga", "Ga", "As", "As", "Ga", "Ga", "Ga", "Ga", "Sb", "Sb", "As", "Ga", "As", "Ga", "Ga", "Sb", "Ga", "Sb", "As", "Ga", "As", "Ga", "Ga", "Sb", "Ga", "Sb", "As", "Ga", "As", "Ga", "Ga", "Sb", "Ga", "Sb", "As", "As", "Ga", "Ga", "Ga", "Ga", "Sb", "Sb", "As", "As", "Sc", "Sc", "Sc", "Sc", "Ga", "Ga", "In", "In", "In", "In", "Sc", "Sc", "In", "In", "In", "In", "In", "In", "Sc", "Sc", "In", "In", "In", "In", "In", "In", "Sc", "Sc", "In", "In"], "cartesian_positions_angstrom": [[2.129, 8.724, -15.546], [-2.114, 8.726, -15.541], [2.051, 5.717, -15.443], [-2.04, 5.718, -15.444], [0.005, 1.279, -13.823], [0.007, 7.332, -13.797], [0.004, 4.233, -13.644], [0.006, 10.216, -13.618], [-2.093, 7.503, -11.66], [2.107, 7.502, -11.658], [0.008, 5.788, -11.374], [0.006, 11.7, -11.285], [0.007, 4.443, -9.34], [0.006, 10.304, -9.308], [2.11, 8.962, -9.461], [-2.096, 8.961, -9.462], [0.003, 5.829, -7.268], [0.003, 11.727, -7.262], [2.094, 7.399, -7.34], [-2.088, 7.399, -7.339], [0.0, 10.334, -5.22], [2.088, 3.055, -5.22], [0.0, 4.429, -5.22], [-2.088, 3.055, -5.22], [0.0, 11.708, -3.132], [-2.088, 7.381, -3.132], [0.0, 5.803, -3.132], [2.088, 7.381, -3.132], [0.0, 10.334, -1.044], [2.088, 3.055, -1.044], [0.0, 4.429, -1.044], [-2.088, 3.055, -1.044], [0.0, 11.708, 1.044], [-2.088, 7.381, 1.044], [0.0, 5.803, 1.044], [2.088, 7.381, 1.044], [0.0, 10.334, 3.132], [2.088, 3.055, 3.132], [0.0, 4.429, 3.132], [-2.088, 3.055, 3.132], [0.0, 11.708, 5.22], [-2.088, 7.381, 5.22], [0.0, 5.803, 5.22], [2.088, 7.381, 5.22], [-0.002, 4.383, 7.242], [-0.002, 10.289, 7.242], [2.086, 8.92, 7.362], [-2.09, 8.92, 7.362], [-0.001, 5.722, 9.273], [-0.001, 11.627, 9.274], [-2.09, 7.443, 9.536], [2.086, 7.443, 9.536], [-0.004, 10.432, 11.403], [-0.003, 4.528, 11.403], [-0.004, 7.572, 11.729], [-0.004, 1.673, 11.729], [-2.092, 4.603, 13.072], [2.086, 4.603, 13.073], [2.085, 7.542, 13.66], [-2.091, 7.542, 13.66], [-0.003, 3.112, 14.948], [-0.003, 9.017, 14.949], [-0.003, 6.093, 14.962], [-0.003, 11.998, 14.962], [2.086, 7.554, 16.859], [-2.09, 7.554, 16.859], [-2.088, 4.597, 16.806], [2.087, 4.597, 16.806], [-0.003, 3.126, 18.569], [0.0, 9.031, 18.569], [-0.002, 11.978, 18.569], [-0.003, 6.072, 18.57], [2.087, 4.601, 20.322], [-2.089, 4.598, 20.332], [2.087, 7.55, 20.309], [-2.088, 7.55, 20.304], [0.007, 11.975, 22.054], [-0.008, 6.069, 22.054], [-0.005, 9.029, 22.052], [0.003, 3.124, 22.052], [-2.088, 7.564, 23.766], [2.087, 7.551, 23.75], [2.088, 4.613, 23.796], [-2.088, 4.567, 23.831]]}, "structure_relaxed_in_r2scan": {"lattice_angstrom": [[4.176, 5.905, 0.0], [-4.176, 5.905, 0.0], [2.08, -2.666, 41.078]], "species": ["In", "In", "In", "In", "Sc", "Sc", "In", "Sb", "Sb", "Sb", "Ga", "Ga", "As", "As", "Ga", "Ga", "Ga", "Ga", "Sb", "Sb", "As", "Ga", "As", "Ga", "Ga", "Sb", "Ga", "Sb", "As", "Ga", "As", "Ga", "Ga", "Sb", "Ga", "Sb", "As", "Ga", "As", "Ga", "Ga", "Sb", "Ga", "Sb", "As", "As", "Ga", "Ga", "Ga", "Ga", "Sb", "Sb", "As", "As", "Sc", "Sc", "Sc", "Sc", "Ga", "Ga", "In", "In", "In", "In", "Sc", "Sc", "In", "In", "In", "In", "In", "In", "Sc", "Sc", "In", "In", "In", "In", "In", "In", "Sc", "Sc", "In", "In"], "cartesian_positions_angstrom": [[2.138, 8.752, -15.558], [-2.124, 8.752, -15.557], [2.039, 5.726, -15.445], [-2.027, 5.726, -15.446], [0.007, 1.275, -13.851], [0.006, 7.336, -13.837], [0.006, 4.213, -13.591], [0.007, 10.209, -13.633], [-2.096, 7.488, -11.646], [2.108, 7.488, -11.646], [0.006, 5.795, -11.35], [0.006, 11.715, -11.255], [0.005, 4.439, -9.32], [0.005, 10.291, -9.297], [2.113, 8.954, -9.456], [-2.103, 8.954, -9.456], [0.002, 5.828, -7.265], [0.002, 11.724, -7.265], [2.094, 7.399, -7.335], [-2.089, 7.399, -7.335], [0.0, 10.334, -5.22], [2.088, 3.055, -5.22], [0.0, 4.429, -5.22], [-2.088, 3.055, -5.22], [0.0, 11.708, -3.132], [-2.088, 7.381, -3.132], [0.0, 5.803, -3.132], [2.088, 7.381, -3.132], [0.0, 10.334, -1.044], [2.088, 3.055, -1.044], [0.0, 4.429, -1.044], [-2.088, 3.055, -1.044], [0.0, 11.708, 1.044], [-2.088, 7.381, 1.044], [0.0, 5.803, 1.044], [2.088, 7.381, 1.044], [0.0, 10.334, 3.132], [2.088, 3.055, 3.132], [0.0, 4.429, 3.132], [-2.088, 3.055, 3.132], [0.0, 11.708, 5.22], [-2.088, 7.381, 5.22], [0.0, 5.803, 5.22], [2.088, 7.381, 5.22], [-0.0, 4.372, 7.23], [-0.002, 10.277, 7.23], [2.087, 8.909, 7.36], [-2.089, 8.908, 7.361], [-0.002, 5.702, 9.268], [-0.0, 11.607, 9.268], [-2.089, 7.411, 9.523], [2.086, 7.413, 9.523], [-0.002, 10.42, 11.404], [-0.001, 4.515, 11.405], [0.001, 7.585, 11.705], [-0.005, 1.68, 11.705], [-2.09, 4.631, 13.106], [2.087, 4.641, 13.106], [2.086, 7.559, 13.604], [-2.09, 7.569, 13.606], [-0.005, 3.11, 14.976], [0.002, 9.016, 14.976], [-0.004, 6.124, 14.989], [0.001, 12.03, 14.989], [2.086, 7.571, 16.871], [-2.089, 7.574, 16.889], [-2.089, 4.619, 16.781], [2.087, 4.612, 16.789], [-0.011, 3.142, 18.573], [0.009, 9.048, 18.573], [-0.002, 11.991, 18.559], [0.0, 6.086, 18.559], [2.087, 4.619, 20.312], [-2.088, 4.617, 20.337], [2.087, 7.56, 20.306], [-2.089, 7.565, 20.297], [0.0, 11.989, 22.05], [-0.002, 6.084, 22.05], [-0.0, 9.04, 22.031], [-0.001, 3.134, 22.031], [-2.089, 7.578, 23.727], [2.087, 7.565, 23.73], [2.087, 4.616, 23.823], [-2.089, 4.578, 23.847]]}}, {"contact_face": "(100)", "contact_strains_percent": [-1.3, -7.0], "area_angstrom2": 74.0, "formula": "As16Ga34In37Sb18Sc17", "electron_barrier_eV": 0.01, "hole_barrier_eV": 0.4, "interface_energy_J_per_m2": 0.34, "rough_electron_barriers_at_the_semiconductors_upper_and_lower_faces_from_the_field_in_its_middle_eV": [0.14, -0.11], "k_mesh": [4, 2, 1], "largest_force_eV_per_angstrom": 0.081, "relaxation_settled": true, "thickest_mixed_layer_angstrom": 2.9, "contact_atoms": 54, "contact_atoms_over_3.6_angstrom_from_the_semiconductors": 34, "structure_from_the_learned_potential": {"lattice_angstrom": [[0.0, 5.905, 0.0], [-12.527, 0.0, 0.0], [2.003, -1.634, 39.948]], "species": ["In", "In", "In", "In", "In", "In", "In", "In", "Sc", "Sc", "Sc", "In", "Sc", "In", "In", "Sb", "Ga", "Sb", "Ga", "Sb", "Sc", "As", "As", "Ga", "As", "Ga", "Ga", "Ga", "Ga", "Ga", "Sb", "Sb", "Sb", "As", "Ga", "As", "Ga", "As", "Ga", "Ga", "Sb", "Ga", "Sb", "Ga", "Sb", "As", "Ga", "As", "Ga", "As", "Ga", "Ga", "Sb", "Ga", "Sb", "Ga", "Sb", "As", "Ga", "As", "Ga", "As", "Ga", "Ga", "Sb", "Ga", "Sb", "Ga", "Sb", "As", "As", "As", "Ga", "Ga", "Ga", "Ga", "In", "Ga", "Sb", "Sb", "Sb", "Ga", "As", "Ga", "Sc", "Sc", "In", "Sc", "Ga", "Sc", "In", "In", "In", "In", "In", "In", "In", "In", "Sc", "Sc", "Sc", "Sc", "In", "In", "In", "In", "In", "In", "In", "In", "In", "In", "In", "In", "Sc", "Sc", "Sc", "Sc", "In", "In", "In", "In"], "cartesian_positions_angstrom": [[-4.835, 2.327, -16.148], [-7.86, 2.386, -16.158], [-7.8, 5.359, -16.139], [-4.806, 5.331, -16.119], [-1.6, 5.197, -15.914], [-10.983, 2.173, -15.914], [-1.652, 2.186, -15.89], [-10.967, 5.172, -15.867], [-6.347, 3.804, -13.93], [-8.727, 0.998, -13.711], [-3.75, 0.953, -13.71], [-3.31, 3.918, -13.719], [-0.037, 3.44, -13.65], [-9.376, 4.006, -13.543], [-12.436, 0.387, -13.272], [-6.26, 1.706, -11.927], [-4.958, 5.16, -11.715], [-10.536, 2.034, -11.798], [-7.543, 5.186, -11.633], [-1.945, 2.13, -11.712], [-1.986, 5.131, -11.168], [-8.287, 4.423, -9.397], [-0.03, 4.614, -9.366], [-6.263, 2.936, -9.524], [-4.164, 4.42, -9.379], [-10.492, 3.197, -9.458], [-2.0, 3.048, -9.21], [-8.344, 5.816, -7.317], [-4.233, 5.791, -7.288], [-12.487, 5.82, -7.256], [-10.43, 1.529, -7.381], [-6.267, 1.48, -7.337], [-2.103, 1.406, -7.246], [-8.351, 4.429, -5.22], [-10.439, 3.055, -5.22], [-4.176, 4.429, -5.22], [-6.264, 3.055, -5.22], [-12.527, 4.429, -5.22], [-2.088, 3.055, -5.22], [-8.351, 5.803, -3.132], [-10.439, 1.476, -3.132], [-4.176, 5.803, -3.132], [-6.264, 1.476, -3.132], [-12.527, 5.803, -3.132], [-2.088, 1.476, -3.132], [-8.351, 4.429, -1.044], [-10.439, 3.055, -1.044], [-4.176, 4.429, -1.044], [-6.264, 3.055, -1.044], [-12.527, 4.429, -1.044], [-2.088, 3.055, -1.044], [-8.351, 5.803, 1.044], [-10.439, 1.476, 1.044], [-4.176, 5.803, 1.044], [-6.264, 1.476, 1.044], [-12.527, 5.803, 1.044], [-2.088, 1.476, 1.044], [-8.351, 4.429, 3.132], [-10.439, 3.055, 3.132], [-4.176, 4.429, 3.132], [-6.264, 3.055, 3.132], [-12.527, 4.429, 3.132], [-2.088, 3.055, 3.132], [-8.351, 5.803, 5.22], [-10.439, 1.476, 5.22], [-4.176, 5.803, 5.22], [-6.264, 1.476, 5.22], [-12.527, 5.803, 5.22], [-2.088, 1.476, 5.22], [-0.004, 4.427, 7.258], [-4.18, 4.369, 7.221], [-8.354, 4.475, 7.31], [-10.429, 3.095, 7.291], [-6.315, 3.06, 7.33], [-2.059, 3.045, 7.332], [-4.109, 5.825, 9.171], [-0.012, 5.87, 9.494], [-8.406, 5.798, 9.439], [-10.334, 1.697, 9.499], [-6.192, 1.554, 9.554], [-2.25, 1.739, 9.643], [-11.672, 4.281, 11.55], [-4.005, 4.908, 11.413], [-9.209, 4.593, 11.667], [-6.538, 5.422, 11.765], [-4.081, 2.189, 12.104], [-7.42, 2.464, 12.191], [-1.545, 5.361, 12.269], [-1.018, 2.35, 12.33], [-10.549, 1.908, 12.35], [-8.876, 0.464, 14.304], [-5.806, 3.732, 14.448], [-5.8, 0.736, 14.476], [-12.148, 0.659, 14.525], [-12.111, 3.676, 14.53], [-2.734, 3.676, 14.551], [-2.792, 0.721, 14.643], [-9.056, 3.511, 14.629], [-1.14, 5.133, 16.933], [-10.592, 2.088, 16.946], [-7.454, 5.086, 16.871], [-4.325, 2.208, 16.911], [-1.169, 2.182, 16.854], [-10.559, 5.07, 16.922], [-7.441, 2.118, 16.769], [-4.315, 5.149, 16.924], [-12.125, 0.668, 19.284], [-9.026, 3.603, 19.25], [-5.91, 0.69, 19.199], [-2.717, 3.648, 19.218], [-2.707, 0.714, 19.216], [-12.128, 3.615, 19.265], [-9.0, 0.663, 19.246], [-5.933, 3.621, 19.2], [-1.139, 5.109, 21.558], [-10.569, 2.104, 21.637], [-7.485, 5.105, 21.552], [-4.306, 2.183, 21.463], [-1.152, 2.156, 21.664], [-10.566, 5.063, 21.647], [-7.476, 2.157, 21.639], [-4.323, 5.134, 21.438]]}, "structure_relaxed_in_r2scan": {"lattice_angstrom": [[0.0, 5.905, 0.0], [-12.527, 0.0, 0.0], [2.02, -1.633, 39.888]], "species": ["In", "In", "In", "In", "In", "In", "In", "In", "Sc", "Sc", "Sc", "In", "Sc", "In", "In", "Sb", "Ga", "Sb", "Ga", "Sb", "Sc", "As", "As", "Ga", "As", "Ga", "Ga", "Ga", "Ga", "Ga", "Sb", "Sb", "Sb", "As", "Ga", "As", "Ga", "As", "Ga", "Ga", "Sb", "Ga", "Sb", "Ga", "Sb", "As", "Ga", "As", "Ga", "As", "Ga", "Ga", "Sb", "Ga", "Sb", "Ga", "Sb", "As", "Ga", "As", "Ga", "As", "Ga", "Ga", "Sb", "Ga", "Sb", "Ga", "Sb", "As", "As", "As", "Ga", "Ga", "Ga", "Ga", "In", "Ga", "Sb", "Sb", "Sb", "Ga", "As", "Ga", "Sc", "Sc", "In", "Sc", "Ga", "Sc", "In", "In", "In", "In", "In", "In", "In", "In", "Sc", "Sc", "Sc", "Sc", "In", "In", "In", "In", "In", "In", "In", "In", "In", "In", "In", "In", "Sc", "Sc", "Sc", "Sc", "In", "In", "In", "In"], "cartesian_positions_angstrom": [[-4.847, 2.32, -16.139], [-7.857, 2.382, -16.152], [-7.831, 5.353, -16.129], [-4.818, 5.324, -16.119], [-1.613, 5.225, -15.925], [-10.989, 2.193, -15.944], [-1.671, 2.197, -15.94], [-10.996, 5.198, -15.875], [-6.341, 3.826, -13.998], [-8.702, 1.01, -13.713], [-3.773, 0.942, -13.739], [-3.298, 3.908, -13.734], [-0.076, 3.401, -13.728], [-9.384, 4.033, -13.566], [-12.371, 0.302, -13.206], [-6.261, 1.792, -11.912], [-4.972, 5.19, -11.722], [-10.541, 2.091, -11.834], [-7.546, 5.214, -11.65], [-1.93, 2.081, -11.694], [-1.951, 5.108, -11.201], [-8.283, 4.416, -9.398], [-0.03, 4.599, -9.35], [-6.255, 2.942, -9.486], [-4.16, 4.41, -9.375], [-10.494, 3.183, -9.448], [-1.992, 3.033, -9.204], [-8.345, 5.802, -7.318], [-4.224, 5.778, -7.293], [-12.493, 5.814, -7.25], [-10.428, 1.517, -7.378], [-6.265, 1.466, -7.327], [-2.103, 1.404, -7.236], [-8.351, 4.429, -5.22], [-10.439, 3.055, -5.22], [-4.176, 4.429, -5.22], [-6.264, 3.055, -5.22], [-12.527, 4.429, -5.22], [-2.088, 3.055, -5.22], [-8.351, 5.803, -3.132], [-10.439, 1.476, -3.132], [-4.176, 5.803, -3.132], [-6.264, 1.476, -3.132], [-12.527, 5.803, -3.132], [-2.088, 1.476, -3.132], [-8.351, 4.429, -1.044], [-10.439, 3.055, -1.044], [-4.176, 4.429, -1.044], [-6.264, 3.055, -1.044], [-12.527, 4.429, -1.044], [-2.088, 3.055, -1.044], [-8.351, 5.803, 1.044], [-10.439, 1.476, 1.044], [-4.176, 5.803, 1.044], [-6.264, 1.476, 1.044], [-12.527, 5.803, 1.044], [-2.088, 1.476, 1.044], [-8.351, 4.429, 3.132], [-10.439, 3.055, 3.132], [-4.176, 4.429, 3.132], [-6.264, 3.055, 3.132], [-12.527, 4.429, 3.132], [-2.088, 3.055, 3.132], [-8.351, 5.803, 5.22], [-10.439, 1.476, 5.22], [-4.176, 5.803, 5.22], [-6.264, 1.476, 5.22], [-12.527, 5.803, 5.22], [-2.088, 1.476, 5.22], [-0.007, 4.426, 7.25], [-4.19, 4.346, 7.196], [-8.359, 4.493, 7.307], [-10.426, 3.099, 7.307], [-6.331, 3.068, 7.317], [-2.06, 3.035, 7.344], [-4.149, 5.797, 9.135], [-0.011, 5.903, 9.481], [-8.438, 5.826, 9.456], [-10.358, 1.741, 9.53], [-6.2, 1.567, 9.558], [-2.307, 1.691, 9.646], [-11.653, 4.244, 11.474], [-3.977, 4.848, 11.369], [-9.193, 4.661, 11.72], [-6.475, 5.434, 11.731], [-4.051, 2.168, 12.125], [-7.444, 2.484, 12.253], [-1.548, 5.358, 12.253], [-0.986, 2.343, 12.418], [-10.551, 1.966, 12.431], [-8.866, 0.428, 14.256], [-5.824, 3.733, 14.453], [-5.779, 0.731, 14.458], [-12.118, 0.665, 14.575], [-12.097, 3.69, 14.578], [-2.724, 3.681, 14.566], [-2.779, 0.717, 14.602], [-9.061, 3.488, 14.69], [-1.135, 5.129, 16.968], [-10.584, 2.136, 17.06], [-7.469, 5.072, 16.914], [-4.322, 2.189, 16.9], [-1.176, 2.179, 16.789], [-10.554, 5.118, 16.934], [-7.423, 2.096, 16.711], [-4.314, 5.138, 16.876], [-12.134, 0.68, 19.284], [-9.018, 3.618, 19.282], [-5.892, 0.689, 19.177], [-2.731, 3.644, 19.188], [-2.717, 0.712, 19.186], [-12.143, 3.627, 19.265], [-8.976, 0.682, 19.243], [-5.928, 3.612, 19.168], [-1.173, 5.108, 21.505], [-10.58, 2.116, 21.602], [-7.464, 5.112, 21.516], [-4.312, 2.197, 21.422], [-1.171, 2.154, 21.647], [-10.571, 5.075, 21.612], [-7.458, 2.161, 21.625], [-4.329, 5.148, 21.422]]}}], "notes_on_the_results": {"notes": ["at electron barriers under 0.19 eV the Fermi level is inside r²SCAN's own conduction band, whose electrons may hold the barrier up", "in all of its cells the two crystals have mixed, so the interface isn't abrupt: the barrier there is that of the mixed layer found, and not of the contact's own crystal and face, and the interface energy includes the heat of that reaction, as far as this thin cell and short search let it go", "the search could add or remove atoms at the chemical potentials given, as if from a reservoir, and the interface energy includes what that gained; had the two crystals been their only source, with pure elements left over or the alloy's proportions shifted, the same cells would give 0.49 J/m², or less if those elements reacted in turn"]}, "run_times": ["structure search with the learned potential PET-MAD, 3 runs (84 to 125 atoms): 560 to 695 s each on 16 vCPUs (AMD EPYC).", "r²SCAN relaxation in our DFT code, 2 runs (84 to 122 atoms): 138 to 141 s each on 16 vCPUs (AMD EPYC, Intel Xeon).", "r²SCAN single point in our DFT code (84 atoms): 437 s on 16 vCPUs (AMD EPYC).", "r²SCAN single point in our DFT code (122 atoms): 113 s on 16 vCPUs (AMD EPYC)."]}